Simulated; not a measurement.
{"formula": "Mg2InVN4", "space_group": "Pmn2_1", "property": "spin–orbit splittings at the band edges", "method": {"name": "r²SCAN with spin–orbit coupling", "program": "dft", "known_error": "In our tests on 11 semiconductors with no atom heavier than tellurium, r²SCAN's split-off energies were typically 5% under the measured ones (in Carrier and Wei, arXiv:cond-mat/0403409), while its gaps are usually too narrow, and its spin splittings have had only one test against measurement (Sakano et al., arXiv:1205.3005)."}, "notes": ["The bands, and so the gap, were made self-consistent with spin–orbit coupling, with no atom moved.", "Coordinates of k are in the reciprocal axes of the conventional cell.", "The remaining notes are on the crystal's structure and ground state.", "The gap in r²SCAN is typically 20 to 30% too narrow, by our tests."], "structure": {"cell": {"a": 6.659, "b": 5.797, "c": 5.313}, "sites": [["Mg", "4b", 0.2481, 0.1677, 0], ["In", "2a", 0, 0.3444, 0.4987], ["V", "2a", 0, 0.6735, 0.9933], ["N", "2a", 0, 0.3722, 0.0898], ["N", "2a", 0, 0.6846, 0.6562], ["N", "4b", 0.2236, 0.8234, 0.1064]], "relaxed_in": "r²SCAN", "starting_structure": "a calculated one from the Alexandria database"}, "values": {"r²SCAN_gap_without_the_coupling_eV": 2.67, "r²SCAN_gap_with_the_coupling_eV": 2.67, "valence_top_at": "zone-boundary point k = (0, 0.5, 0)", "conduction_bottom_at": "near k = (0, 0.46, 0.42)", "valence_spin_splitting_meV": 0, "valence_spin_splitting_coefficient_α_eV_Å": "under 0.05", "conduction_spin_splitting_meV": 3}, "ground_state": {"method": "r²SCAN", "program": "dft", "energy_above_hull_meV_per_atom": 10, "magnetic_order": "none"}, "notes_on_the_results": {"notes": ["Without the coupling, neither edge is a threefold level that lies clear of the other bands, so no split-off energy is given.", "Spins at the valence edge: the band's two branches lie within 1 meV of each other. Near the zone-boundary point k = (0, 0.5, 0) they have no splitting that is linear in k, or one with a coefficient under 0.05 eV Å. The fit gives about 0.017, which is too small to be resolved here.", "Spins at the conduction edge: the band's two branches lie 2.5 meV apart. The edge lies 0.108 Å⁻¹ from the zone-boundary point k = (0, 0.5, 0.5), where time reversal makes them meet, and 6.0 meV lower than the band there. That is more than the splitting, so the edge has been moved by something else, and no linear coefficient describes it."]}, "run_times": {"this_property": ["r²SCAN+SOC single point with band energies (16 atoms, 48 k-points, with a search for the band edges over many further k-points): 38 s on 16 vCPUs (AMD EPYC)."]}}